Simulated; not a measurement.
{"reaction": "Pt(acac)2 → Pt(acac) + acac", "what": "Loss of acac from bis(acetylacetonato)platinum as a radical, in the gas", "ligands": {"acac": "acetylacetonato"}, "about": "Each species is calculated as one uncharged molecule in vacuum, in its lowest form found, whatever its form in a real solid, liquid or vapour. Molecules are chosen to fill series, and some have never been made.", "series": ["Loss of acac from M(acac)2 as a radical, in the gas", "Loss of X from PtX2 as a radical, in the gas"], "method": {"program": "The DFT code, in Gaussian basis sets, with all electrons and scalar relativity (X2C).", "structures": "Shapes, conformers and spins were searched with the learned potential OrbMol-v2. The lowest few of each spin were then relaxed in PBE0-D3(BJ), which also gave the harmonic vibrations. That used x2c-TZVPPall on C and H, and the energies' basis on other atoms.", "energies": "Single points on those structures, each with a search for lower electronic states, in x2c-TZVPPall (quadruple zeta from K on) with added diffuse functions, and with no counterpoise correction. Open shells are unrestricted, and so is a singlet where that lowers it. Each species has the spin that is lowest in ωB97M-V, which is the main method. ωB97M(2) is a double hybrid. Its second-order term can fail badly for a partly filled d shell, above all in the first row.", "CCSD(T)": "On restricted Hartree–Fock orbitals, in x2c-TZVPPall, plus MP2's change on going to x2c-QZVPPall with added diffuse functions. Hf to Hg instead have cc-pwCVTZ-PP and cc-pwCVQZ-PP, with core potentials. The valence is correlated, with any shells just under it, and the rest is frozen. It isn't extrapolated to a complete basis.", "thermal_terms": "An ideal gas at 1 bar, of rigid rotors with PBE0-D3(BJ)'s unscaled harmonic vibrations. The entropy of modes under about 100 cm⁻¹ is damped by Grimme's formula. Only one conformer counts, so entropies and free energies of floppy molecules are rough. All the methods share these terms, and the spin–orbit shift.", "charges_and_bond_orders": "Intrinsic charges and spin populations come from the DFT code's own form of intrinsic atomic orbitals, and bond orders are Wiberg–Mayer indices in similar orbitals.", "spin_orbit_coupling": "Its shift is that of self-consistent two-component PBE0, in a triple-zeta basis with spin–orbit core potentials on heavy atoms. A light degenerate radical has its first-order lowering instead, and a free F, Cl or Br atom has its hydride's shift plus that lowering (an atom's from the DFT code's built-in PBE atom)."}, "check_against_measurements": "This reaction counts as unchecked, as the check had too few cases like it. On 30 measured transition metals' bond enthalpies (nearly all to F, Cl or methyl, and none of them to Zr or Hf), ωB97M-V is off by a mean of 18 kJ/mol (4.8%), and passes the marks that were set beforehand.", "check_of_the_search": "Of 139 random reactions that were searched again, with 2.5 times the effort and other random starts, 0 of 263 species and 2 of 32 saddles came out over 4 kJ/mol lower. The largest fall in a barrier was 41 kJ/mol (13%). The reaction enthalpies moved by a mean of 0.1 kJ/mol (0.04%). That leaves out 1 whose repeat hadn't ended.", "products_less_reactants": {"enthalpy_at_298_K_kJ_per_mol": {"ωB97M-V": 451.5, "PBE0-D3(BJ)": 459.7, "r²SCAN-D4": 476.9, "ωB97M(2)": 480.3, "CCSD(T)": 469.5}, "agreement": "The 5 values agree on its sign. They span 29 kJ/mol, or 6% of ωB97M-V's.", "its_parts_kJ_per_mol": {"ωB97M-V electronic energy": 466.4, "spin–orbit shift": -0.4, "PBE0-D3(BJ) zero-point energy": -17.7, "heating to 298 K": 3.2}, "PBE0-D3(BJ)_entropy_at_298_K_J_per_mol_K": 243, "ωB97M-V_Gibbs_energy_at_1_bar_kJ_per_mol": {"298 K": 379, "500 K": 328, "700 K": 278}, "D3(BJ)_dispersion's_part_of_PBE0's_value_kJ_per_mol": 14.3}, "the_broken_bond_in_PBE0-D3(BJ)": {"ligand": "acac", "binds": "by 2 of its 2 possible donor atoms", "distances_Å": {"Pt–O": [1.976, 1.976]}, "sum_of_those_bonds'_orders": 0.88, "ligand's_intrinsic_charge_e": -0.42, "ligand's_Bader_charge_e": -0.51, "electronic_energy_to_part_the_unrelaxed_fragments_kJ_per_mol": 549, "their_relaxation_afterwards_kJ_per_mol": {"the rest": -11, "the ligand": -63}}, "ceilings_on_the_rate": {"method": "A rough ceiling, as no path was searched: the equilibrium constant, times the rate at which the two products would rejoin if every collision of hard spheres 5 Å across did so, and at most kT/h. A barrier to rejoining, a change of spin or the need to line up makes the real rate lower, perhaps by powers of ten. It's the forward rate alone, in the high-pressure limit, so a small molecule at a reactor's pressure can be far slower, and a surface far faster. The rates aren't checked against measurements, and an error of 10 kJ/mol changes one 8-fold at 300 °C. The methods share their entropies, whose error can be tenfold too, and isn't in the spread.", "200 °C": {"log10_of_the_rate_per_s": {"ωB97M-V": -27.3, "PBE0-D3(BJ)": -28.2, "r²SCAN-D4": -30.1, "ωB97M(2)": -30.5, "CCSD(T)": -29.3}, "spread_across_methods_in_powers_of_ten": 3.2, "in_ωB97M-V": {"set_by": "the products' parting", "ΔH_kJ_per_mol": 451, "log10_of_the_prefactor_of_exp(−ΔH/RT)_per_s": 22.4}}, "300 °C": {"log10_of_the_rate_per_s": {"ωB97M-V": -18.6, "PBE0-D3(BJ)": -19.4, "r²SCAN-D4": -20.9, "ωB97M(2)": -21.2, "CCSD(T)": -20.3}, "spread_across_methods_in_powers_of_ten": 2.6, "in_ωB97M-V": {"set_by": "the products' parting", "ΔH_kJ_per_mol": 450, "log10_of_the_prefactor_of_exp(−ΔH/RT)_per_s": 22.4}}, "400 °C": {"log10_of_the_rate_per_s": {"ωB97M-V": -12.5, "PBE0-D3(BJ)": -13.1, "r²SCAN-D4": -14.5, "ωB97M(2)": -14.7, "CCSD(T)": -13.9}, "spread_across_methods_in_powers_of_ten": 2.2, "in_ωB97M-V": {"set_by": "the products' parting", "ΔH_kJ_per_mol": 449, "log10_of_the_prefactor_of_exp(−ΔH/RT)_per_s": 22.4}}}, "species": [{"species": "Pt(acac)2", "name": "bis(acetylacetonato)platinum", "formula": "C10H14O4Pt", "spin": "singlet", "spins_tried": ["singlet", "triplet"], "starts_relaxed": {"by the learned potential": 38, "by DFT, until clearly higher": 2}, "in_PBE0-D3(BJ)": {"bonds_to_the_centre": [{"ligand": "acac", "count": 2, "binds": "by 2 of its 2 possible donor atoms", "distances_Å": {"Pt–O": [1.976, 1.976]}, "sum_of_those_bonds'_orders": 0.88, "ligand's_intrinsic_charge_e": -0.42}], "angles_degrees": {"O–Pt–O": [85, 95, 180]}, "centre's_charge_e": {"intrinsic": 0.84, "Bader": 1.01}, "dipole_moment_D": 0.0, "highest_filled_level_eV": -5.95, "orbital_gap_eV": 4.65, "zero_point_energy_kJ_per_mol": 598.5, "entropy_at_298_K_J_per_mol_K": 539, "strongest_harmonic_infrared_bands_[cm⁻¹,km/mol]": [[1452, 274], [1473, 132], [1506, 170], [1577, 705], [1628, 878]], "atoms_Å": "Pt 0.000 0.000 0.000; C -0.214 0.024 4.223; C -0.473 -0.385 2.806; O 0.149 0.310 1.945; C -1.340 -1.446 2.542; C -1.684 -1.940 1.283; C -2.637 -3.090 1.175; O -1.265 -1.509 0.165; H -0.735 -0.611 4.935; H -0.530 1.060 4.361; H 0.859 -0.014 4.418; H -1.788 -1.933 3.396; H -2.153 -3.910 0.641; H -2.971 -3.440 2.149; H -3.502 -2.786 0.583; C 2.635 3.092 -1.175; C 1.687 1.937 -1.282; O 1.265 1.509 -0.165; C 1.348 1.439 -2.541; C 0.480 0.378 -2.805; C 0.225 -0.034 -4.221; O -0.148 -0.313 -1.945; H 3.001 3.415 -2.147; H 3.478 2.808 -0.544; H 2.130 3.926 -0.683; H 1.802 1.921 -3.394; H -0.844 0.039 -4.430; H 0.508 -1.080 -4.348; H 0.775 0.578 -4.932"}}, {"species": "Pt(acac)", "name": "(acetylacetonato)platinum", "formula": "C5H7O2Pt", "spin": "doublet", "⟨S²⟩_in_ωB97M-V": 0.759, "spins_tried": ["doublet", "quartet"], "starts_relaxed": {"by the learned potential": 30, "by DFT, until clearly higher": 2}, "in_PBE0-D3(BJ)": {"bonds_to_the_centre": [{"ligand": "acac", "count": 1, "binds": "by 2 of its 2 possible donor atoms", "distances_Å": {"Pt–O": [2.009, 2.009]}, "sum_of_those_bonds'_orders": 1.02, "ligand's_intrinsic_charge_e": -0.45}], "angles_degrees": {"O–Pt–O": [103]}, "centre's_charge_e": {"intrinsic": 0.45, "Bader": 0.49}, "centre's_intrinsic_spin_population": 0.74, "dipole_moment_D": 2.07, "highest_filled_level_eV": -5.62, "orbital_gap_eV": 3.41, "zero_point_energy_kJ_per_mol": 295.2, "entropy_at_298_K_J_per_mol_K": 408, "strongest_harmonic_infrared_bands_[cm⁻¹,km/mol]": [[1433, 323], [1469, 75], [1491, 65], [1558, 333], [1602, 288]], "atoms_Å": "Pt 0.000 0.000 0.000; C -3.553 0.070 2.239; C -2.489 0.370 1.225; O -1.453 -0.361 1.339; C -2.724 1.383 0.283; C -1.932 1.874 -0.766; C -2.473 2.986 -1.615; O -0.768 1.488 -1.109; H -4.422 0.714 2.130; H -3.138 0.187 3.241; H -3.862 -0.972 2.137; H -3.684 1.870 0.383; H -1.801 3.844 -1.553; H -3.473 3.290 -1.312; H -2.493 2.666 -2.658"}}, {"species": "acac", "name": "the neutral radical of the acetylacetonato ligand", "formula": "C5H7O2", "smiles": "CC(=O)C=C(C)[O]", "spin": "doublet", "⟨S²⟩_in_ωB97M-V": 0.77}], "run_times": ["search over shapes, conformers and spins, with the learned potential OrbMol-v2, 3 runs (14 to 29 atoms): 49 to 203 s each on 4 vCPUs (AMD EPYC).", "PBE0-D3(BJ) relaxations and vibrations, in the DFT code (29 atoms): 356 s on 16 vCPUs (AMD EPYC).", "single points in four functionals, with PBE0's charges and bond orders, in the DFT code (29 atoms): 172 s on 16 vCPUs (AMD EPYC).", "PBE0-D3(BJ) relaxations and vibrations, in the DFT code (15 atoms): 445 s on 8 vCPUs (AMD EPYC).", "single points in four functionals, with PBE0's charges and bond orders, in the DFT code (15 atoms): 251 s on 8 vCPUs (AMD EPYC).", "PBE0-D3(BJ) relaxations and vibrations, in the DFT code (14 atoms): 62 s on 4 vCPUs (AMD EPYC).", "single points in four functionals, with PBE0's charges and bond orders, in the DFT code (14 atoms): 60 s on 4 vCPUs (AMD EPYC).", "PBE0 single points without and with spin–orbit coupling, in the DFT code (29 atoms): 17 s on 16 vCPUs (AMD EPYC).", "CCSD(T) in a triple-zeta basis, and MP2 in a quadruple-zeta one, in the DFT code (29 atoms): 78 s on one H200.", "PBE0 single points without and with spin–orbit coupling, in the DFT code (15 atoms): 86 s on 8 vCPUs (AMD EPYC).", "CCSD(T) in a triple-zeta basis, and MP2 in a quadruple-zeta one, in the DFT code, in which at least one calculation stopped for want of memory (15 atoms): 284 s on 16 vCPUs (AMD EPYC).", "CCSD(T) in a triple-zeta basis, and MP2 in a quadruple-zeta one, in the DFT code (15 atoms): 1,213 s on 32 vCPUs (AMD EPYC).", "PBE0 single points without and with spin–orbit coupling, in the DFT code (14 atoms): 97 s on 4 vCPUs (AMD EPYC).", "CCSD(T) in a triple-zeta basis, and MP2 in a quadruple-zeta one, in the DFT code (14 atoms): 330 s on 16 vCPUs (AMD EPYC).", "PBE0-D3(BJ) single points of the two unrelaxed fragments, in the DFT code (15 atoms): 17 s on 8 vCPUs (AMD EPYC)."]}